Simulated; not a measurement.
{"material": "amorphous Al₁O₀.₃₃N₀.₇₈ on Si", "family": "amorphous insulators on silicon, germanium and other cubic channels", "design": {"channel": "Si", "host": "Al", "guest": null, "share": 0.3, "nitrogen": 0.7}, "what": "one periodic stack of amorphous Al₁O₀.₃₃N₀.₇₈ and Si(001), with two interfaces", "formula": "Al74N66O28Si88", "method": "A stack is periodic, with two abrupt interfaces on Si(001), and has no native oxide, interlayer, hydrogen or fixed charge. The insulator has just enough extra anions to take the electrons of the faces' cut bonds. The insulator was melted and quenched between the faces by the learned potential PET-MAD, with every mass set to 25 u, under restraints that keep the channel whole, its back bonds free of anions, the anions apart and the film unpolarised. Then r²SCAN relaxed it for up to about eight steps at one k-point, with the channel's inner planes held, and lined up the two sides by the potentials at their atoms. The insulator's edges are medians over 6 cells of the glass alone, which PET-MAD quenched and r²SCAN relaxed. They are from PBE0 with 1/ε∞ of exact exchange, in one snapshot of PET-MAD's zero-point and 300 K vibrations. The channel's edges are HSE06's at r²SCAN's lattice, with the valence edge raised as spin–orbit coupling raises r²SCAN's. The code is our DFT code, but for the channel's lattice and spin–orbit shift and the glass's ε∞, which are VASP's.", "check_against_measurements": {"summary": "This method failed its check, against internal photoemission from one group on 12 channels and photoemission from seven groups on silicon. Between channels, a change in the insulator's conduction edge over the channel's valence edge was 0.68 eV off (root mean square), where 0.5 was allowed and predicting no change gives 0.70. A change of insulator was 0.69 eV off for electrons, against 0.64, and 0.87 for holes, against 0.92. Without silica, both were about twice as far off as predicting no change. Against internal photoemission, the conduction edges of insulators other than silica lay 0.5 eV too low on silicon, on average, and 0.5 eV too high on germanium. Barriers for holes were 0.7 eV too high on average, and Al₂O₃'s and HfO₂'s on silicon 0.9 to 2.3 eV too high. Nine of the alloy channels weren't compared, SiGe among them. The channel's gap, which the barrier for electrons subtracts, is unchecked, as are the density, the permittivity and the bonds.", "properties": {}}, "caveats": ["The potential feels no long-range field, and it sets where the ions near the interface end up, and so the interface's dipole. Melting eight pairs again in r²SCAN moved their mean barriers by up to 0.7 eV, and the standard errors leave that out.", "A stack has a gap if r²SCAN gives it over 0.3 eV at its one k-point. The others are averaged in, and the mean is unsound if they are the majority.", "By our own rule, a cell is partly crystallised if its cations' strongest Bragg peak is over half a perfect crystal's. Glassy ones have 0.15 to 0.4 of it, and some lie between.", "The hybrid's gaps of these glasses can miss those of real films by about 2 eV either way. Silica's is 9.9 eV against a measured 8.9 (Afanas'ev and Stesmans, 2000)."], "why_null": "On silicon, melts by this potential put the conduction edges of Al₂O₃, AlN and ZrO₂ 0.9 to 1.7 eV below those from internal photoemission, so such melts' barriers are left null where the cations are mostly Al or mostly Zr.", "against_photoemission": "This very pair wasn't compared. In the check's AlN on Si, the insulator's conduction edge over the channel's valence edge is 1.70 eV below one group's measured value, and the barrier for holes is 0.53 eV below what follows from that group's gap of the insulator. Nitrogen moves the valence edge, and this design may miss by another amount.", "this_stack": {"electron_barrier_ev": null, "hole_barrier_ev": null, "r2scan_gap_at_one_k_point_ev": 0.054}, "mean_of_all_stacks": {"electron_barrier_ev": null, "hole_barrier_ev": null, "percent_with_a_gap": 60.0}, "partly_crystallised": false, "strongest_bragg_peak_of_the_cations": 0.216, "mean_atom_of_the_channel_faces": {"bonds_to_insulator_anions": 2.0, "bonds_to_insulator_cations": 0.312, "bonds_along_the_face": 0.0, "share_with_under_four_bonds": 0.062}, "largest_force_left_ev_angstrom": 0.079, "quench_ps": 13.8, "structure_from_learned_potential": {"lattice_angstrom": [[10.88, 0.0, 0.0], [0.0, 10.88, 0.0], [0.0, 0.0, 32.113]], "sites_fractional": [["Si", 0.0227, 0.0263, 0.4234], ["Si", 0.2291, 0.2351, 0.4266], ["Si", 0.0529, 0.5268, 0.4414], ["Si", 0.2546, 0.7081, 0.4234], ["Si", 0.5047, 0.038, 0.4194], ["Si", 0.7425, 0.2352, 0.4195], ["Si", 0.5249, 0.5171, 0.4273], ["Si", 0.7337, 0.7355, 0.424], ["Si", 0.1178, 0.3784, 0.3866], ["Si", 0.3625, 0.1351, 0.3778], ["Si", 0.1247, 0.8603, 0.3861], ["Si", 0.385, 0.6112, 0.3784], ["Si", 0.6295, 0.3782, 0.3818], ["Si", 0.882, 0.1248, 0.3778], ["Si", 0.6182, 0.8775, 0.3832], ["Si", 0.8923, 0.6272, 0.3882], ["Si", 0.003, 0.2563, 0.3388], ["Si", 0.2449, 0.993, 0.3403], ["Si", 0.9992, 0.7501, 0.3401], ["Si", 0.2465, 0.4925, 0.3402], ["Si", 0.5007, 0.2548, 0.3388], ["Si", 0.7491, 0.9972, 0.3394], ["Si", 0.5009, 0.7504, 0.3388], ["Si", 0.7593, 0.5058, 0.3417], ["Si", 0.125, 0.125, 0.2964], ["Si", 0.375, 0.375, 0.2964], ["Si", 0.125, 0.625, 0.2964], ["Si", 0.375, 0.875, 0.2964], ["Si", 0.625, 0.125, 0.2964], ["Si", 0.875, 0.375, 0.2964], ["Si", 0.625, 0.625, 0.2964], ["Si", 0.875, 0.875, 0.2964], ["Si", 0.0, 0.0, 0.2541], ["Si", 0.25, 0.25, 0.2541], ["Si", 0.0, 0.5, 0.2541], ["Si", 0.25, 0.75, 0.2541], ["Si", 0.5, 0.0, 0.2541], ["Si", 0.75, 0.25, 0.2541], ["Si", 0.5, 0.5, 0.2541], ["Si", 0.75, 0.75, 0.2541], ["Si", 0.125, 0.375, 0.2117], ["Si", 0.375, 0.125, 0.2117], ["Si", 0.125, 0.875, 0.2117], ["Si", 0.375, 0.625, 0.2117], ["Si", 0.625, 0.375, 0.2117], ["Si", 0.875, 0.125, 0.2117], ["Si", 0.625, 0.875, 0.2117], ["Si", 0.875, 0.625, 0.2117], ["Si", 0.0, 0.25, 0.1694], ["Si", 0.25, 0.0, 0.1694], ["Si", 0.0, 0.75, 0.1694], ["Si", 0.25, 0.5, 0.1694], ["Si", 0.5, 0.25, 0.1694], ["Si", 0.75, 0.0, 0.1694], ["Si", 0.5, 0.75, 0.1694], ["Si", 0.75, 0.5, 0.1694], ["Si", 0.125, 0.125, 0.127], ["Si", 0.375, 0.375, 0.127], ["Si", 0.125, 0.625, 0.127], ["Si", 0.375, 0.875, 0.127], ["Si", 0.625, 0.125, 0.127], ["Si", 0.875, 0.375, 0.127], ["Si", 0.625, 0.625, 0.127], ["Si", 0.875, 0.875, 0.127], ["Si", 0.9957, 0.0038, 0.0856], ["Si", 0.2458, 0.259, 0.0838], ["Si", 0.9938, 0.5026, 0.0859], ["Si", 0.25, 0.7563, 0.0824], ["Si", 0.502, 0.9954, 0.0841], ["Si", 0.7502, 0.255, 0.0827], ["Si", 0.5021, 0.4964, 0.0811], ["Si", 0.7438, 0.7577, 0.0849], ["Si", 0.1071, 0.3796, 0.041], ["Si", 0.3854, 0.1347, 0.0463], ["Si", 0.123, 0.8931, 0.0417], ["Si", 0.3736, 0.6267, 0.0395], ["Si", 0.6296, 0.3715, 0.0356], ["Si", 0.8827, 0.1328, 0.0416], ["Si", 0.6227, 0.8723, 0.0373], ["Si", 0.8716, 0.6339, 0.0456], ["Si", 0.0193, 0.229, 0.9907], ["Si", 0.238, 0.0479, 0.0039], ["Si", 0.0174, 0.737, 0.0048], ["Si", 0.2159, 0.5257, 0.0015], ["Si", 0.5188, 0.2113, 0.9925], ["Si", 0.7392, 0.0267, 0.0014], ["Si", 0.5178, 0.7189, 0.9914], ["Si", 0.7436, 0.5317, 0.9984], ["O", 0.8507, 0.8619, 0.5495], ["N", 0.6958, 0.3348, 0.8116], ["Al", 0.1851, 0.5962, 0.8483], ["Al", 0.604, 0.1095, 0.4859], ["N", 0.6348, 0.6243, 0.4411], ["O", 0.1728, 0.9403, 0.5046], ["N", 0.9479, 0.2518, 0.9438], ["O", 0.7783, 0.7948, 0.4686], ["N", 0.8056, 0.1094, 0.8771], ["N", 0.7287, 0.4486, 0.7265], ["Al", 0.9473, 0.4593, 0.6329], ["N", 0.4032, 0.6868, 0.6008], ["Al", 0.1065, 0.5083, 0.7821], ["Al", 0.3573, 0.4185, 0.6669], ["Al", 0.687, 0.0302, 0.7144], ["N", 0.9338, 0.316, 0.6675], ["Al", 0.5381, 0.2886, 0.611], ["Al", 0.4722, 0.7954, 0.5617], ["N", 0.1327, 0.121, 0.4455], ["N", 0.626, 0.1349, 0.4316], ["N", 0.4384, 0.1278, 0.6293], ["N", 0.8574, 0.0083, 0.7196], ["Al", 0.872, 0.1487, 0.4944], ["Al", 0.3794, 0.6402, 0.7876], ["O", 0.3848, 0.5782, 0.6821], ["N", 0.2919, 0.2958, 0.7028], ["N", 0.5806, 0.9246, 0.5802], ["N", 0.437, 0.3752, 0.8652], ["Al", 0.2609, 0.2879, 0.9507], ["Al", 0.3709, 0.5246, 0.5797], ["Al", 0.3341, 0.3828, 0.7494], ["Al", 0.1707, 0.3773, 0.5852], ["O", 0.7831, 0.7329, 0.737], ["N", 0.8042, 0.5977, 0.8198], ["O", 0.5249, 0.5619, 0.8016], ["N", 0.5858, 0.897, 0.7402], ["Al", 0.6957, 0.519, 0.5787], ["Al", 0.8534, 0.9679, 0.6572], ["N", 0.6166, 0.6072, 0.9762], ["O", 0.5766, 0.7887, 0.8289], ["N", 0.42, 0.9165, 0.8806], ["N", 0.6754, 0.3641, 0.9057], ["O", 0.3449, 0.8289, 0.5332], ["Al", 0.9514, 0.6762, 0.8465], ["Al", 0.339, 0.8757, 0.9312], ["N", 0.6957, 0.893, 0.8995], ["O", 0.8208, 0.9797, 0.9597], ["Al", 0.8409, 0.3709, 0.9257], ["O", 0.3082, 0.1544, 0.8379], ["Al", 0.8442, 0.4248, 0.4918], ["N", 0.6112, 0.1748, 0.7251], ["N", 0.0797, 0.7187, 0.5585], ["N", 0.0275, 0.8405, 0.7411], ["N", 0.4791, 0.4894, 0.4822], ["N", 0.5284, 0.4436, 0.5783], ["O", 0.1257, 0.1109, 0.7659], ["Al", 0.2753, 0.6649, 0.7118], ["N", 0.4451, 0.033, 0.4729], ["N", 0.6865, 0.9381, 0.6641], ["Al", 0.1518, 0.8006, 0.7789], ["Al", 0.8495, 0.4195, 0.8186], ["N", 0.3252, 0.7752, 0.7539], ["Al", 0.8611, 0.8679, 0.7551], ["Al", 0.7109, 0.2474, 0.8623], ["Al", 0.6657, 0.535, 0.9251], ["N", 0.9897, 0.5029, 0.4896], ["Al", 0.5264, 0.4003, 0.8195], ["Al", 0.0263, 0.0144, 0.7308], ["O", 0.9608, 0.7724, 0.9556], ["N", 0.7125, 0.4799, 0.5226], ["O", 0.3432, 0.8004, 0.4488], ["N", 0.8185, 0.5143, 0.9518], ["Al", 0.4168, 0.8987, 0.7231], ["N", 0.633, 0.1123, 0.9731], ["Al", 0.0716, 0.4135, 0.8793], ["Al", 0.385, 0.1829, 0.502], ["N", 0.517, 0.3574, 0.6649], ["Al", 0.6893, 0.0576, 0.9206], ["Al", 0.2861, 0.1005, 0.5977], ["O", 0.3193, 0.9716, 0.971], ["O", 0.5268, 0.046, 0.8082], ["N", 0.1188, 0.062, 0.6855], ["Al", 0.2994, 0.7996, 0.6315], ["Al", 0.2967, 0.8304, 0.8551], ["Al", 0.898, 0.4238, 0.7116], ["Al", 0.0793, 0.5557, 0.5394], ["N", 0.9305, 0.5799, 0.6769], ["N", 0.0038, 0.1589, 0.5276], ["N", 0.1744, 0.4295, 0.8299], ["Al", 0.8448, 0.8494, 0.9273], ["N", 0.38, 0.0669, 0.7277], ["Al", 0.0947, 0.6939, 0.9299], ["O", 0.4666, 0.7759, 0.9445], ["Al", 0.5359, 0.9684, 0.6347], ["Al", 0.4828, 0.6804, 0.6522], ["N", 0.2641, 0.5346, 0.755], ["N", 0.0833, 0.6656, 0.807], ["Al", 0.1415, 0.1019, 0.5033], ["Al", 0.2865, 0.3189, 0.8547], ["O", 0.2878, 0.4384, 0.6194], ["Al", 0.1725, 0.0771, 0.8189], ["Al", 0.705, 0.8067, 0.5666], ["Al", 0.017, 0.1452, 0.5805], ["O", 0.0662, 0.081, 0.8642], ["Al", 0.5159, 0.3025, 0.908], ["N", 0.6358, 0.6457, 0.672], ["N", 0.2462, 0.4783, 0.5411], ["Al", 0.5569, 0.8035, 0.8912], ["O", 0.757, 0.4637, 0.6311], ["Al", 0.6412, 0.6402, 0.8325], ["N", 0.93, 0.8384, 0.8728], ["N", 0.1842, 0.9102, 0.8222], ["N", 0.4685, 0.3163, 0.7735], ["Al", 0.2328, 0.1395, 0.7203], ["Al", 0.186, 0.8447, 0.5506], ["O", 0.5951, 0.722, 0.534], ["Al", 0.4477, 0.0683, 0.8567], ["Al", 0.8044, 0.9478, 0.856], ["Al", 0.0821, 0.9129, 0.8712], ["N", 0.1996, 0.5837, 0.4525], ["O", 0.3264, 0.6754, 0.8397], ["N", 0.1294, 0.6456, 0.9831], ["O", 0.5679, 0.1503, 0.8837], ["N", 0.7816, 0.6751, 0.5929], ["N", 0.1521, 0.2136, 0.6078], ["N", 0.0204, 0.4544, 0.5842], ["Al", 0.648, 0.3192, 0.7542], ["N", 0.164, 0.1692, 0.9799], ["Al", 0.6129, 0.6042, 0.496], ["Al", 0.0182, 0.7307, 0.6852], ["O", 0.1866, 0.3051, 0.8993], ["Al", 0.0535, 0.1914, 0.6554], ["N", 0.2191, 0.9325, 0.6037], ["O", 0.2802, 0.1276, 0.5402], ["Al", 0.9561, 0.1838, 0.8899], ["N", 0.683, 0.2051, 0.6041], ["Al", 0.112, 0.9205, 0.6494], ["Al", 0.6108, 0.9083, 0.7952], ["N", 0.4267, 0.2556, 0.9523], ["N", 0.737, 0.0534, 0.5152], ["Al", 0.8279, 0.9158, 0.4976], ["N", 0.8128, 0.2809, 0.4656], ["N", 0.9259, 0.0979, 0.6259], ["N", 0.9188, 0.3475, 0.8669], ["N", 0.1826, 0.7542, 0.6719], ["Al", 0.644, 0.0934, 0.5629], ["Al", 0.5623, 0.3834, 0.5234], ["N", 0.4382, 0.8456, 0.6659], ["N", 0.1935, 0.8183, 0.9043], ["O", 0.6119, 0.6398, 0.8866], ["N", 0.9556, 0.8374, 0.6427], ["Al", 0.7895, 0.6356, 0.6472], ["Al", 0.3006, 0.4633, 0.4855], ["Al", 0.6559, 0.7944, 0.7011], ["Al", 0.4587, 0.1959, 0.6853], ["Al", 0.8105, 0.5826, 0.7599], ["Al", 0.4855, 0.1423, 0.7647], ["N", 0.9479, 0.4597, 0.7656], ["O", 0.7775, 0.9192, 0.8018], ["O", 0.2548, 0.4453, 0.9615], ["N", 0.0581, 0.5859, 0.8875], ["Al", 0.9389, 0.7625, 0.5843], ["N", 0.5376, 0.214, 0.527], ["Al", 0.6399, 0.4686, 0.6774], ["N", 0.2989, 0.2953, 0.4701], ["Al", 0.3311, 0.9111, 0.4857], ["Al", 0.8186, 0.2276, 0.6326], ["O", 0.9264, 0.0058, 0.4653]]}, "structure_after_r2scan": {"lattice_angstrom": [[10.88, 0.0, 0.0], [0.0, 10.88, 0.0], [0.0, 0.0, 32.113]], "sites_fractional": [["Si", 0.0237, 0.0215, 0.4227], ["Si", 0.2307, 0.2305, 0.426], ["Si", 0.0509, 0.5249, 0.4401], ["Si", 0.2554, 0.7053, 0.4231], ["Si", 0.5074, 0.0341, 0.4191], ["Si", 0.7443, 0.2315, 0.4192], ["Si", 0.5256, 0.5138, 0.4266], ["Si", 0.7337, 0.7334, 0.4245], ["Si", 0.1189, 0.3761, 0.3871], ["Si", 0.3644, 0.1319, 0.378], ["Si", 0.1248, 0.8566, 0.3865], ["Si", 0.3853, 0.6093, 0.3782], ["Si", 0.6305, 0.3755, 0.382], ["Si", 0.8836, 0.1222, 0.3777], ["Si", 0.6191, 0.8745, 0.3833], ["Si", 0.8937, 0.6273, 0.3889], ["Si", 0.0035, 0.2555, 0.3389], ["Si", 0.2445, 0.9919, 0.3404], ["Si", 0.9991, 0.7492, 0.3399], ["Si", 0.246, 0.4919, 0.3398], ["Si", 0.5007, 0.2535, 0.3387], ["Si", 0.7486, 0.9962, 0.3393], ["Si", 0.501, 0.7491, 0.3386], ["Si", 0.7591, 0.5053, 0.3419], ["Si", 0.125, 0.125, 0.2964], ["Si", 0.375, 0.375, 0.2964], ["Si", 0.125, 0.625, 0.2964], ["Si", 0.375, 0.875, 0.2964], ["Si", 0.625, 0.125, 0.2964], ["Si", 0.875, 0.375, 0.2964], ["Si", 0.625, 0.625, 0.2964], ["Si", 0.875, 0.875, 0.2964], ["Si", 0.0, 0.0, 0.2541], ["Si", 0.25, 0.25, 0.2541], ["Si", 0.0, 0.5, 0.2541], ["Si", 0.25, 0.75, 0.2541], ["Si", 0.5, 0.0, 0.2541], ["Si", 0.75, 0.25, 0.2541], ["Si", 0.5, 0.5, 0.2541], ["Si", 0.75, 0.75, 0.2541], ["Si", 0.125, 0.375, 0.2117], ["Si", 0.375, 0.125, 0.2117], ["Si", 0.125, 0.875, 0.2117], ["Si", 0.375, 0.625, 0.2117], ["Si", 0.625, 0.375, 0.2117], ["Si", 0.875, 0.125, 0.2117], ["Si", 0.625, 0.875, 0.2117], ["Si", 0.875, 0.625, 0.2117], ["Si", 0.0, 0.25, 0.1694], ["Si", 0.25, 0.0, 0.1694], ["Si", 0.0, 0.75, 0.1694], ["Si", 0.25, 0.5, 0.1694], ["Si", 0.5, 0.25, 0.1694], ["Si", 0.75, 0.0, 0.1694], ["Si", 0.5, 0.75, 0.1694], ["Si", 0.75, 0.5, 0.1694], ["Si", 0.125, 0.125, 0.127], ["Si", 0.375, 0.375, 0.127], ["Si", 0.125, 0.625, 0.127], ["Si", 0.375, 0.875, 0.127], ["Si", 0.625, 0.125, 0.127], ["Si", 0.875, 0.375, 0.127], ["Si", 0.625, 0.625, 0.127], ["Si", 0.875, 0.875, 0.127], ["Si", 0.9967, 0.0021, 0.0855], ["Si", 0.2461, 0.2571, 0.0839], ["Si", 0.9952, 0.5011, 0.0859], ["Si", 0.2502, 0.7542, 0.0824], ["Si", 0.5019, 0.9948, 0.0844], ["Si", 0.7504, 0.2536, 0.0828], ["Si", 0.5027, 0.4957, 0.0812], ["Si", 0.7445, 0.7561, 0.085], ["Si", 0.1063, 0.3758, 0.0408], ["Si", 0.3827, 0.13, 0.0459], ["Si", 0.1229, 0.8904, 0.0411], ["Si", 0.3715, 0.6219, 0.0391], ["Si", 0.6287, 0.3687, 0.0351], ["Si", 0.8809, 0.1289, 0.0415], ["Si", 0.6201, 0.8684, 0.0375], ["Si", 0.8709, 0.6307, 0.0456], ["Si", 0.0164, 0.2264, 0.9918], ["Si", 0.2364, 0.0433, 0.0032], ["Si", 0.0168, 0.7341, 0.0056], ["Si", 0.215, 0.5202, 0.0014], ["Si", 0.5169, 0.2094, 0.9936], ["Si", 0.7359, 0.0215, 0.0024], ["Si", 0.5161, 0.7147, 0.9931], ["Si", 0.7436, 0.5284, 0.9986], ["O", 0.8524, 0.8567, 0.5501], ["N", 0.6919, 0.3234, 0.8112], ["Al", 0.1792, 0.5849, 0.8491], ["Al", 0.607, 0.1054, 0.4856], ["N", 0.6352, 0.6208, 0.4407], ["O", 0.175, 0.9388, 0.505], ["N", 0.9469, 0.2484, 0.9434], ["O", 0.7756, 0.7901, 0.4701], ["N", 0.8003, 0.0994, 0.8774], ["N", 0.7261, 0.44, 0.7263], ["Al", 0.9504, 0.4534, 0.6329], ["N", 0.4025, 0.6795, 0.6006], ["Al", 0.1019, 0.4986, 0.7826], ["Al", 0.356, 0.4101, 0.667], ["Al", 0.685, 0.0213, 0.7148], ["N", 0.9348, 0.311, 0.6676], ["Al", 0.5381, 0.283, 0.6105], ["Al", 0.473, 0.7889, 0.5616], ["N", 0.1331, 0.1168, 0.4448], ["N", 0.6284, 0.1304, 0.4315], ["N", 0.4389, 0.1203, 0.6293], ["N", 0.8555, 0.9985, 0.7196], ["Al", 0.8739, 0.144, 0.4938], ["Al", 0.3763, 0.6307, 0.7879], ["O", 0.383, 0.5702, 0.682], ["N", 0.2907, 0.2867, 0.7025], ["N", 0.5817, 0.9171, 0.5801], ["N", 0.4335, 0.3617, 0.8642], ["Al", 0.2583, 0.2836, 0.9518], ["Al", 0.3711, 0.517, 0.5789], ["Al", 0.3265, 0.3718, 0.7505], ["Al", 0.171, 0.3696, 0.5844], ["O", 0.7805, 0.7235, 0.7374], ["N", 0.7986, 0.5867, 0.8203], ["O", 0.5209, 0.5503, 0.8012], ["N", 0.5839, 0.8887, 0.7397], ["Al", 0.6952, 0.5133, 0.578], ["Al", 0.8526, 0.9618, 0.6572], ["N", 0.6173, 0.6065, 0.9762], ["O", 0.5712, 0.7769, 0.8272], ["N", 0.4158, 0.9045, 0.8802], ["N", 0.6714, 0.3573, 0.9047], ["O", 0.3463, 0.8255, 0.5335], ["Al", 0.9464, 0.6647, 0.8475], ["Al", 0.3329, 0.8651, 0.9316], ["N", 0.6911, 0.8834, 0.8992], ["O", 0.8135, 0.9715, 0.9595], ["Al", 0.8355, 0.3638, 0.9263], ["O", 0.3036, 0.1424, 0.8381], ["Al", 0.8453, 0.4209, 0.4915], ["N", 0.6078, 0.1657, 0.7247], ["N", 0.0814, 0.7137, 0.559], ["N", 0.0249, 0.8318, 0.7411], ["N", 0.4793, 0.4844, 0.4819], ["N", 0.5285, 0.4366, 0.5781], ["O", 0.1232, 0.1004, 0.7664], ["Al", 0.2728, 0.6562, 0.7119], ["N", 0.4473, 0.0296, 0.473], ["N", 0.6854, 0.9304, 0.6643], ["Al", 0.1468, 0.7895, 0.7798], ["Al", 0.8446, 0.4087, 0.8191], ["N", 0.3235, 0.7658, 0.7538], ["Al", 0.8585, 0.8589, 0.7557], ["Al", 0.7069, 0.2374, 0.8629], ["Al", 0.6606, 0.5282, 0.9261], ["N", 0.9899, 0.5002, 0.4894], ["Al", 0.5232, 0.3881, 0.8193], ["Al", 0.0241, 0.0052, 0.7312], ["O", 0.9586, 0.7664, 0.9557], ["N", 0.7127, 0.4751, 0.5223], ["O", 0.3437, 0.7953, 0.4499], ["N", 0.8152, 0.5092, 0.9508], ["Al", 0.4149, 0.8898, 0.7228], ["N", 0.6308, 0.1088, 0.9736], ["Al", 0.0666, 0.4009, 0.8809], ["Al", 0.3876, 0.1778, 0.5017], ["N", 0.5154, 0.3498, 0.6648], ["Al", 0.686, 0.0476, 0.9222], ["Al", 0.2859, 0.0944, 0.5974], ["O", 0.3121, 0.9743, 0.9667], ["O", 0.5218, 0.0356, 0.8079], ["N", 0.1163, 0.0533, 0.6857], ["Al", 0.2979, 0.7911, 0.631], ["Al", 0.2918, 0.819, 0.8555], ["Al", 0.8964, 0.4181, 0.7116], ["Al", 0.0798, 0.5507, 0.5385], ["N", 0.93, 0.5737, 0.6765], ["N", 0.0054, 0.1559, 0.5276], ["N", 0.1699, 0.4189, 0.8301], ["Al", 0.8384, 0.8389, 0.9285], ["N", 0.3782, 0.0581, 0.7268], ["Al", 0.0893, 0.6819, 0.9307], ["O", 0.4624, 0.7691, 0.9453], ["Al", 0.5355, 0.9604, 0.6345], ["Al", 0.4809, 0.6726, 0.6519], ["N", 0.2587, 0.5262, 0.7545], ["N", 0.0778, 0.6549, 0.8076], ["Al", 0.1437, 0.101, 0.5024], ["Al", 0.2817, 0.3085, 0.8552], ["O", 0.2889, 0.4286, 0.619], ["Al", 0.1672, 0.0662, 0.82], ["Al", 0.7064, 0.7997, 0.5661], ["Al", 0.0152, 0.1395, 0.5804], ["O", 0.0598, 0.0693, 0.8645], ["Al", 0.5123, 0.2945, 0.9082], ["N", 0.6339, 0.6381, 0.672], ["N", 0.2459, 0.4726, 0.5409], ["Al", 0.5512, 0.7937, 0.8937], ["O", 0.7548, 0.4575, 0.6311], ["Al", 0.6351, 0.6302, 0.8332], ["N", 0.9242, 0.8265, 0.8726], ["N", 0.1783, 0.8992, 0.8227], ["N", 0.4657, 0.3069, 0.7723], ["Al", 0.2305, 0.1308, 0.7205], ["Al", 0.1866, 0.8404, 0.55], ["O", 0.5954, 0.7129, 0.535], ["Al", 0.4442, 0.0576, 0.8574], ["Al", 0.7996, 0.9381, 0.8567], ["Al", 0.0769, 0.9008, 0.8722], ["N", 0.1989, 0.5805, 0.4521], ["O", 0.3198, 0.6644, 0.8391], ["N", 0.1269, 0.6404, 0.9839], ["O", 0.5632, 0.1405, 0.8841], ["N", 0.783, 0.6682, 0.593], ["N", 0.1511, 0.2062, 0.6079], ["N", 0.0211, 0.4473, 0.584], ["Al", 0.6452, 0.3098, 0.754], ["N", 0.1603, 0.1655, 0.9803], ["Al", 0.6138, 0.5986, 0.4954], ["Al", 0.0163, 0.7246, 0.6853], ["O", 0.1842, 0.2951, 0.8996], ["Al", 0.0523, 0.1843, 0.6555], ["N", 0.2192, 0.9265, 0.6038], ["O", 0.2828, 0.1246, 0.5408], ["Al", 0.9501, 0.1739, 0.8908], ["N", 0.6834, 0.1999, 0.6038], ["Al", 0.1125, 0.913, 0.6495], ["Al", 0.6063, 0.898, 0.7951], ["N", 0.4245, 0.2535, 0.953], ["N", 0.7393, 0.0488, 0.5155], ["Al", 0.83, 0.9116, 0.4978], ["N", 0.8129, 0.2765, 0.4661], ["N", 0.9236, 0.0942, 0.6262], ["N", 0.9147, 0.3358, 0.8662], ["N", 0.1818, 0.7488, 0.6721], ["Al", 0.6447, 0.0883, 0.5624], ["Al", 0.5631, 0.3785, 0.5225], ["N", 0.4369, 0.8376, 0.6656], ["N", 0.1894, 0.8047, 0.9038], ["O", 0.6036, 0.6305, 0.8869], ["N", 0.9566, 0.8328, 0.6427], ["Al", 0.7877, 0.6258, 0.6471], ["Al", 0.2995, 0.4584, 0.4844], ["Al", 0.6548, 0.7868, 0.7008], ["Al", 0.4575, 0.1883, 0.6855], ["Al", 0.8056, 0.5726, 0.761], ["Al", 0.4819, 0.1328, 0.7648], ["N", 0.943, 0.4511, 0.7659], ["O", 0.7732, 0.912, 0.8017], ["O", 0.2489, 0.443, 0.9596], ["N", 0.0523, 0.5738, 0.8878], ["Al", 0.9402, 0.7572, 0.5847], ["N", 0.5403, 0.209, 0.5269], ["Al", 0.6374, 0.4608, 0.6775], ["N", 0.2977, 0.289, 0.4708], ["Al", 0.3329, 0.9083, 0.4856], ["Al", 0.8165, 0.2237, 0.6335], ["O", 0.9275, 0.001, 0.4652]]}, "definitions": "The barrier for holes is the channel's valence edge less the insulator's, and that for electrons is the insulator's conduction edge less the channel's. By our own rule, the glass's valence edge passes over one filled level for every 20 anions, which in oxides usually puts it 0.2 to 0.7 eV under the highest, and with nitrogen can put it further. Its conduction edge passes over up to as many empty levels that are spread over fewer than ten atoms.", "run_times": ["r²SCAN and HSE06 on the channel's crystal in our DFT code (8 atoms): 26 s on 16 vCPUs (Intel Xeon).", "melt, quench and vibrations of the glass with PET-MAD, 6 runs (135 atoms): 2,981 to 3,969 s each on 4 vCPUs (AMD EPYC).", "r²SCAN relaxation of the glass in our DFT code, 6 runs (135 atoms): 101 to 313 s each on 16 vCPUs (AMD EPYC, Intel Xeon).", "levels of the glass in our DFT code, once with HSE06 and twice with dielectric-dependent PBE0, 6 runs (135 atoms): 125 to 267 s each on 16 vCPUs (AMD EPYC).", "melt and quench of the insulator on the channel with PET-MAD, 10 runs (256 atoms): 643 to 3,160 s each on 16 vCPUs (AMD EPYC, Intel Xeon).", "r²SCAN relaxation of the stack in our DFT code, 10 runs (256 atoms): 83 to 354 s each on 16 vCPUs (AMD EPYC, Intel Xeon)."]}